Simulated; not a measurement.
{"formula": "Ba4PbF10", "space_group": "I4/mmm", "property": "band gap", "method": {"name": "HSE06, without phonons or spin–orbit coupling, but for the values that name the coupling", "program": "dft", "known_error": "In our tests on ten halides of Tl or Pb, HSE06 without spin–orbit coupling missed the measured gap by 0.3 eV on average, either way."}, "notes": ["The change that spin–orbit coupling makes to the gap is from HSE06 made self-consistent with it.", "In our tests on five halides of Tl or Pb, HSE06's gap with the coupling was 0.4 to 1.0 eV narrower than the measured one.", "Coordinates of k are in the reciprocal axes of the conventional cell."], "structure": {"cell": {"a": 4.34, "c": 30.702}, "sites": [["Ba", "4e", 0, 0, 0.1991], ["Ba", "4e", 0, 0, 0.4027], ["Pb", "2a", 0, 0, 0], ["F", "4d", 0, 0.5, 0.25], ["F", "8g", 0, 0.5, 0.0467], ["F", "8g", 0, 0.5, 0.1482]], "relaxed_in": "r²SCAN", "starting_structure": "a calculated one, made by putting other elements into a structure from the Materials Project or the Crystallography Open Database and relaxing it with the learned potential PET-OMat"}, "values": {"band_gap_eV": 5.7, "gap_type": "indirect", "valence_top_at": "zone-boundary point k = (0.5, 0.5, 0)", "conduction_bottom_at": "zone-boundary point k = (0, 0, 1)", "least_direct_gap_eV": 6.9, "least_direct_gap_at": "zone-boundary point k = (0.5, 0, 0.5)", "band_gap_with_spin_orbit_eV": 5.32, "least_direct_gap_with_spin_orbit_eV": 6.18}, "ground_state": {"method": "r²SCAN", "program": "dft", "energy_above_hull_meV_per_atom": 4, "band_gap_eV": 4.83, "band_gap_with_spin_orbit_eV": 4.45, "magnetic_order": "none"}, "run_times": {"this_property": ["HSE06 single point with band energies, 2 runs (15 atoms, 25 k-points, bands at 4 k-points): 12 to 13 s each on 16 vCPUs (AMD EPYC).", "HSE06+SOC single point with band energies (15 atoms, 25 k-points, bands at 4 k-points): 1.7 min on 16 vCPUs (AMD EPYC).", "Together these used 34 vCPU-minutes."]}}